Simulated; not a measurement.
{"formula": "PtAs2", "space_group": "Pa-3", "property": "surface energy and band edges", "of": {"face": "(1 1 1)", "termination": "3 As, with As at 0.80 Å beneath it as cut"}, "method": {"name": "r²SCAN on a slab, with HSE06 for the band edges that are marked so", "program": "dft", "known_error": "In our tests on ten faces, ionisation energies were on average 0.4 eV off in HSE06 and 0.8 in r²SCAN, and up to 1.1 and 1.7 too low (MgO), and seven faces' affinities 0.3 and 0.4 eV off on average, and up to 0.9 and 1.2; the surface energy is untested."}, "notes": ["The band edges given are the crystal's own.", "Broken As–As bonds may be left dangling, and a face that rebonds can have a far lower energy and other band edges.", "The surface stress is rough: in our test on one face of a metal, it went from 0.8 to 1.9 N/m with the mesh and the thickness.", "The cut breaks 9.6 Pt–As (2.51 Å) and 6.4 As–As (2.42 Å) bonds per nm², for the two new faces together.", "The slab is bare and stoichiometric. A learned potential (PET-OMat) chose its cut and starting positions, from which r²SCAN relaxed it, with its middle held. A reconstruction may have been missed.", "The values leave out spin–orbit coupling."], "caution": "Some of these results are doubtful; see the notes after them.", "structure": {"cell": {"a": 6.009}, "sites": [["Pt", "4a", 0, 0, 0], ["As", "8c", 0.384, 0.384, 0.384]], "relaxed_in": "r²SCAN", "starting_structure": "a measured one from the Crystallography Open Database", "slab": {"atoms": 60, "thickness_A": 17.3, "surface_cell": {"a": 8.5, "b": 8.5, "gamma": 60.0}}}, "values": {"surface_energy_J_per_m2": 1.61, "ionisation_energy_eV": 5.21, "electron_affinity_eV": 4.84, "ionisation_energy_hse06_eV": 5.27, "electron_affinity_hse06_eV": 4.66, "work_function_eV": 4.91, "gap_at_face_eV": 0.0, "tensile_surface_stress_averaged_over_directions_N_per_m": 1.3, "outer_atoms_move_out_from_slab_middle_A": {"As": -0.35}}, "ground_state": {"method": "r²SCAN", "program": "dft", "energy_above_hull_meV_per_atom": 0, "magnetic_order": "none"}, "notes_on_the_results": {"notes": ["The face has states of its own at the Fermi level. Moments or a larger reconstruction could open a gap and lower the energy.", "HSE06 was run on a mesh that is coarse for a slab with no gap, so its band edges are less sure.", "The remaining notes are on the crystal's structure and ground state.", "In r²SCAN, a gap as narrow as this crystal's is often half the real one, or less."]}, "run_times": {"this_property": ["The learned potential PET-OMat, first guess at the structure, which DFT may not use (12 atoms): 8 s on 4 vCPUs (AMD EPYC).", "The learned potential PET-OMat, screening and relaxations of candidate slabs, 3 runs (at most 128 atoms): from 82 s (1 face) to 4.5 min (8 faces) on 16 vCPUs (AMD EPYC), summing to 7.8 min.", "r²SCAN relaxation in a fixed cell, 7 runs (cell with vacuum): from 24 s (36 atoms, 9 k-points, 6 steps) to 70 s (60 atoms, 25 k-points, 5 steps) on 16 vCPUs (AMD EPYC), summing to 4.8 min.", "r²SCAN single point, 7 runs: from 14 s (12 atoms, 160 k-points) to 2.3 min (12 atoms, 931 k-points) on 4 vCPUs (AMD EPYC), summing to 5.5 min.", "r²SCAN single point, 5 runs (cell with vacuum): from 19 s (36 atoms, 49 k-points) to 69 s (60 atoms, 20 k-points) on 16 vCPUs (AMD EPYC), summing to 3.5 min.", "r²SCAN single point with band energies, 2 runs (bands at 16 k-points, cell with vacuum): 43 s (36 atoms, 25 k-points) and 2.3 min (60 atoms, 20 k-points) on 16 vCPUs (AMD EPYC).", "r²SCAN single point with band energies (12 atoms, 5×5×5 k-mesh, bands at 1 k-point): 8 s on 4 vCPUs (AMD EPYC).", "HSE06 single point with band energies (12 atoms, 5×5×5 k-mesh, bands at 3 k-points): 46 s on 16 vCPUs (AMD EPYC).", "HSE06 single point, 3 runs (cell with vacuum): from 57 s (24 atoms, 9 k-points) to 2.2 min (36 atoms, 9 k-points) on 16 vCPUs (AMD EPYC), summing to 5.0 min.", "Together these used 7.0 vCPU-hours.", "These runs were for 3 cuts of its faces together."]}}